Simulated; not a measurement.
{"formula": "SiO2", "space_group": "C2/m", "property": "lattice thermal conductivity", "of": {"temperature_K": 300}, "method": {"name": "harmonic phonons by finite displacements in r²SCAN", "program": "Our DFT code for the forces and phonopy 4.13 for the interpolation, with our own scripts for the force constants and sums", "known_error": "In our tests of r²SCAN, 11 of 136 crystals with a measured structure had an imaginary mode, and in 7 crystals whose lowest mode was at 20i to 73i cm⁻¹, VASP's lay within 9 cm⁻¹ of it."}, "notes": ["The remaining notes are on the crystal's structure and ground state.", "The gap in r²SCAN is typically 20 to 30% too narrow, by our tests."], "caution": "Some of these results are doubtful; see the notes after them.", "structure": {"cell": {"a": 25.584, "b": 5.234, "c": 12.194, "beta": 108.96}, "sites": [["Si", "4i", 0.0638, 0, 0.4121], ["Si", "4i", 0.0684, 0, 0.6682], ["Si", "4i", 0.2827, 0, 0.7199], ["Si", "4i", 0.2826, 0, 0.9821], ["Si", "4i", 0.2877, 0, 0.3604], ["Si", "4i", 0.3698, 0, 0.2143], ["Si", "4i", 0.376, 0, 0.6169], ["O", "4e", 0.25, 0.25, 0], ["O", "4i", 0.0024, 0, 0.6327], ["O", "4i", 0.0866, 0, 0.5526], ["O", "4i", 0.2872, 0, 0.8541], ["O", "4i", 0.3187, 0, 0.2646], ["O", "4i", 0.3322, 0, 0.488], ["O", "4i", 0.3444, 0, 0.0747], ["O", "4i", 0.3442, 0, 0.7113], ["O", "8j", 0.0855, 0.2504, 0.3641], ["O", "8j", 0.0926, 0.2503, 0.7436], ["O", "8j", 0.2497, 0.2503, 0.3446]], "relaxed_in": "r²SCAN", "starting_structure": "a calculated one from the Materials Project"}, "values": {"conductivity_W_per_m_K": null}, "ground_state": {"method": "r²SCAN", "program": "our DFT code", "energy_above_hull_meV_per_atom": 19, "magnetic_order": "none"}, "notes_on_the_results": {"notes": ["No conductivity was calculated, since the Boltzmann equation needs every phonon to be real.", "There are imaginary modes at 5 of the 6 wavevectors that were calculated. The lowest calculated mode is 66i cm⁻¹ at Γ. It has 98% of its kinetic energy on O. O moves furthest. So the crystal would distort at 0 K, unless zero-point motion prevents it. Heat can make such a structure stable, which harmonic phonons can't show.", "The remaining notes are on the crystal's structure and ground state.", "The crystal lies 19 meV per atom above another structure of this formula, a measured one (COD 9005017) in space group P3_221."]}, "run_times": {"this_property": ["Our DFT code, r²SCAN single point, 327 runs: from 7 s (42 atoms, 24 k-points) to 1.7 min (84 atoms, 12 k-points) on 16 vCPUs, summing to 2.7 h.", "Our DFT code, r²SCAN DFPT permittivity and Born charges with their ground state (42 atoms, 15 k-points, further k-points of its own for the field's response): 36 s on 16 vCPUs (Intel Xeon).", "phonopy, phonon spectrum and thermal properties from given force constants (42 atoms): 50 s on 4 vCPUs (Intel Xeon).", "phonopy, phonon density of states from given force constants (42 atoms): 13 s on 4 vCPUs (Intel Xeon).", "Together these used 44 vCPU-hours."]}}